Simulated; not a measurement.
{"material": "GaN with Be on 8.33% of the cation sites and Hf on 8.33% of the cation sites, stress-free", "series": ["GaN with 4 X on cation sites and 4 Hf on cation sites, in a cell of 48 formula units, stress-free: the element X changes", "GaN with 4 Be on cation sites and 4 X on cation sites, in a cell of 48 formula units, stress-free: the element X changes", "GaN with n Be on cation sites and n Hf on cation sites, in a cell of 48 formula units, stress-free: the number n changes"], "method": "Plane-wave PAW DFT in our DFT code, with static nuclei, in a neutral periodic cell of 48 formula units, Ga40Be4Hf4N48. Structures were searched with the learned potential PET-MAD, which also proposed the steps, and relaxed on r²SCAN+rVV10's forces at the k-point (¼, ¼, ¼). Values in r²SCAN, PBEsol and LDA are each relaxed again in that functional, on its own lattice, and HSE06's are single points on the r²SCAN+rVV10 structures. Energies, gaps and charges are taken on four k-points that include Γ, after a search for lower electronic states, which also tries spin in the main method, and in the others if the gap is narrow. A gap is between the last filled and the first empty level there, a defect's included. The smooth cutoff is centred at 570 eV, or 510 eV in HSE06. The cell's size and c/a are free, and it keeps its hexagonal shape. The cations are in one fixed quasi-random arrangement. Coordinations are Hoppe's effective ones, with their weighted bond lengths. The dopants' and vacancies' sites aren't searched again in the reversed state, so it can differ in energy. Uniform reversal is a climbing elastic band on which the columns of atoms along c are held in step. The atoms are otherwise free. A barrier is its top over the starting state. That top wasn't tested for a second unstable direction, so a lower way may lie beside it. The polarisation is half the charge that a reversal moves along c, by Berry phases. Those phases, and the images' and the reversed state's energies, are at (¼, ¼, ¼). The steepest slope is the field along c at which the band's own path would run downhill throughout. Nothing is relaxed in a field, so it only estimates the intrinsic coercive field. Real films switch by nuclei and moving walls, at lower fields. The free path holds no atoms, and its barrier depends on the cell's size. It was searched with PET-MAD, on which its way between the saddles rests. The other methods have only the saddle that is highest in the main one.", "known_errors": ["The checks against measurements give mean differences, for r²SCAN+rVV10 unless another method is named. Our marks were set beforehand. A value's is in brackets, and changes between compositions or stresses have to be within 50% of their size, with 80% going the right way.", "The polarisation, against the remanent one of AlScN, AlBN, AlYN, AlGdN, GaScN and ZnMgO films: 7% off on 15 values (mark 10%); the changes are 37% off; 6 of 6 go the right way. This met our marks.", "The steepest slope of a uniform reversal's energy against its polarisation, in stress-free cells, against alloy films' coercive fields: 4.0 times as large on 9 values (mark 50%). This missed our marks. In clamped AlScN it's 6 times. Films switch by nuclei and moving walls.", "That slope's relative changes, against those of coercive fields: the changes are 39% off; 12 of 14 go the right way. This met our marks.", "Barriers have no measured values. Other dopants weren't checked, nor the effects of vacancies.", "VASP's r²SCAN+rVV10 differs by 1% on 6 barriers (of 228 meV per formula unit on average).", "In undoped crystals, on 24 barriers (of 409 meV per formula unit on average), the differences from the RPA are 3% for r²SCAN+rVV10, 4% for r²SCAN, 8% for PBEsol, 4% for LDA and 2% for HSE06.", "The free path is searched twice, the second time harder, and the lower sound one is kept. ", "Our DFT code warns that the Berry phases' mesh is coarse, but 2×2×4 k-points changed 7 polarisations by 0.2% at most.", "Another quasi-random arrangement of the dopants changed 12 uniform barriers by 4% on average, and 19 meV per formula unit at most."], "starting_state": {"r²SCAN+rVV10": {"a_A": 3.185, "c_A": 5.146, "c_over_a": 1.616, "mean_u": 0.3789, "least_and_most_buckling_of_a_column_A": [0.54, 0.72], "volume_per_cation_site_A3": 22.6, "by_element": {"Ga": {"coordination": 4.0, "bond_A": 1.947, "bader_charge_e": 1.66}, "Be": {"coordination": 4.0, "bond_A": 1.828, "bader_charge_e": 1.73}, "Hf": {"coordination": 4.0, "bond_A": 2.029, "bader_charge_e": 2.32}, "N": {"coordination": 4.0, "bond_A": 1.942, "bader_charge_e": -1.72}}}, "gap_eV": {"r²SCAN+rVV10": 2.4, "HSE06": 3.22}}, "uniform_reversal": {"by the layered hexagonal structure": {"motion": "Each buckled layer flattens, and buckles the other way.", "barrier_meV_per_formula_unit": {"r²SCAN+rVV10": 366.6, "r²SCAN": 370.4, "PBEsol": 348.2, "LDA": 362.3, "HSE06": 363.8}, "polarisation_uC_per_cm2": {"r²SCAN+rVV10": 130.2, "r²SCAN": 129.6, "PBEsol": 129.9, "LDA": 132.5}, "steepest_slope_as_a_field_there_and_back_MV_per_cm": {"r²SCAN+rVV10": [29.5, 29.9], "r²SCAN": [29.7, 29.9], "PBEsol": [28.2, 28.7], "LDA": [29.7, 30.4]}, "reversed_state's_energy_meV_per_formula_unit": {"r²SCAN+rVV10": -5.4, "r²SCAN": -5.1, "PBEsol": -5.1, "LDA": -5.9}, "r²SCAN+rVV10": {"anions'_mean_travel_against_the_cations_A": 1.238, "effective_charge_of_an_anion_over_that_travel_e": -2.97, "images": {"charge_switched_uC_per_cm2": [0.0, 6.6, 18.2, 37.0, 62.5, 93.7, 129.8, 164.9, 196.0, 221.6, 240.9, 253.2, 260.4], "energy_meV_per_formula_unit": [0.0, 16.7, 63.2, 140.3, 239.8, 329.1, 366.9, 331.1, 243.1, 142.7, 62.5, 12.5, -5.4], "largest_force_left_eV_per_A": 0.08}}, "top": {"r²SCAN+rVV10": {"a_A": 3.296, "c_A": 4.747, "c_over_a": 1.44, "mean_u": 0.4988, "least_and_most_buckling_of_a_column_A": [-0.01, 0.04], "volume_per_cation_site_A3": 22.33, "by_element": {"Ga": {"coordination": 3.5, "bond_A": 1.939, "bader_charge_e": 1.69}, "Be": {"coordination": 3.0, "bond_A": 1.754, "bader_charge_e": 1.74}, "Hf": {"coordination": 4.2, "bond_A": 2.051, "bader_charge_e": 2.37}, "N": {"coordination": 3.4, "bond_A": 1.924, "bader_charge_e": -1.75}}}, "gap_eV": {"r²SCAN+rVV10": 1.87, "HSE06": 2.66}}}}, "lowest_free_path_found": {"search": "PET-MAD relaxed 10 paths, towards 1 reversed state. The one that was kept, by its r²SCAN+rVV10 top, began as the route by the layered hexagonal structure, taken as a moving front. It has 18 high summits in PET-MAD, of which r²SCAN+rVV10 refined 1.", "barrier_meV_per_formula_unit": {"r²SCAN+rVV10": 100.8, "r²SCAN": 95.3, "PBEsol": 95.7, "LDA": 101.8, "HSE06": 90.7}, "r²SCAN+rVV10": {"barrier_eV_per_cell": 4.84, "barrier_over_the_lowest_uniform_one": 0.27, "columns_at_the_top": {"under a fifth of the way": 7, "on their way": 2, "over four fifths of the way": 15}}, "top": {"r²SCAN+rVV10": {"a_A": 3.201, "c_A": 5.208, "c_over_a": 1.627, "mean_u": 0.5427, "least_and_most_buckling_of_a_column_A": [-0.72, 0.67], "volume_per_cation_site_A3": 23.11, "by_element": {"Ga": {"coordination": 3.9, "bond_A": 1.942, "bader_charge_e": 1.66}, "Be": {"coordination": 3.7, "bond_A": 1.792, "bader_charge_e": 1.73}, "Hf": {"coordination": 4.1, "bond_A": 2.046, "bader_charge_e": 2.35}, "N": {"coordination": 3.9, "bond_A": 1.935, "bader_charge_e": -1.72}}}, "gap_eV": {"r²SCAN+rVV10": 2.16, "HSE06": 2.98}}}, "changes": {"from": "GaN, stress-free", "the barrier to uniform reversal by the layered hexagonal structure, in meV per formula unit": {"r²SCAN+rVV10": -123.6, "r²SCAN": -125.0, "PBEsol": -119.9, "LDA": -124.7, "HSE06": -125.9, "methods_agree_on_the_sign": "yes"}, "the barrier on the lowest free path found, in meV per formula unit": {"r²SCAN+rVV10": -25.4, "r²SCAN": -24.7, "PBEsol": -22.8, "LDA": -24.8, "HSE06": -25.7, "methods_agree_on_the_sign": "yes"}, "the polarisation that reverses by the layered hexagonal structure, in μC/cm²": {"r²SCAN+rVV10": -4.0, "r²SCAN": -3.9, "PBEsol": -3.8, "LDA": -4.1, "methods_agree_on_the_sign": "yes"}}, "r²SCAN+rVV10_structure_at_the_top_by_the_layered_hexagonal_structure": {"cell_A": [[9.887, 0.0, 0.0], [0.0, 11.417, 0.0], [0.0, 0.0, 9.494]], "fractional_positions": {"Ga": "0.9970 0.9967 0.9641; 0.1678 0.2484 0.9637; 0.0015 0.1626 0.2187; 0.1678 0.4123 0.2137; 0.0035 0.9962 0.4760; 0.1677 0.2405 0.4767; 0.0014 0.1641 0.7213; 0.1710 0.4162 0.7272; 0.0000 0.5025 0.9575; 0.1693 0.7515 0.9491; 0.0038 0.6725 0.2194; 0.1678 0.9233 0.2219; 0.0001 0.5005 0.4825; 0.1712 0.7588 0.4896; 0.0038 0.6685 0.7202; 0.1738 0.9186 0.7188; 0.3379 0.0014 0.9663; 0.5018 0.2464 0.9626; 0.3322 0.1646 0.2224; 0.4964 0.4060 0.2135; 0.4995 0.2426 0.4761; 0.3378 0.1681 0.7182; 0.3388 0.5009 0.9570; 0.4997 0.7587 0.9505; 0.4981 0.9289 0.2197; 0.4947 0.7620 0.4888; 0.4983 0.9211 0.7203; 0.8291 0.2407 0.9594; 0.6641 0.1586 0.2139; 0.6628 0.9992 0.4729; 0.8321 0.2458 0.4806; 0.6600 0.1657 0.7239; 0.8296 0.4147 0.7224; 0.6619 0.4982 0.9532; 0.8317 0.7566 0.9574; 0.8336 0.9222 0.2155; 0.6642 0.4964 0.4869; 0.8353 0.7516 0.4826; 0.6591 0.6643 0.7204; 0.8279 0.9205 0.7239", "Be": "0.3338 0.0007 0.4745; 0.5007 0.4134 0.7263; 0.3369 0.6662 0.7215; 0.6653 0.9979 0.9655", "Hf": "0.3292 0.6698 0.2165; 0.3364 0.4977 0.4905; 0.8355 0.4128 0.2173; 0.6667 0.6714 0.2203", "N": "0.0010 0.0002 0.2177; 0.1642 0.2489 0.2224; 0.9976 0.1635 0.4742; 0.1597 0.4095 0.4775; 0.0001 0.9967 0.7215; 0.1677 0.2496 0.7171; 0.0008 0.1658 0.9650; 0.1685 0.4189 0.9607; 0.0108 0.5069 0.2176; 0.1593 0.7602 0.2212; 0.0036 0.6679 0.4788; 0.1800 0.9256 0.4777; 0.9973 0.4984 0.7217; 0.1825 0.7428 0.7171; 0.9995 0.6694 0.9598; 0.1649 0.9150 0.9621; 0.3309 0.0022 0.1943; 0.5005 0.2421 0.2169; 0.3338 0.1535 0.4714; 0.5071 0.4087 0.4558; 0.3354 0.0038 0.7446; 0.4995 0.2638 0.7211; 0.3330 0.1710 0.9683; 0.5001 0.4149 0.9822; 0.3317 0.4912 0.2247; 0.4989 0.7652 0.2192; 0.3346 0.6731 0.4533; 0.4833 0.9257 0.4745; 0.3462 0.5064 0.7138; 0.4883 0.7449 0.7196; 0.3359 0.6674 0.9832; 0.5161 0.9230 0.9647; 0.6675 0.9978 0.2442; 0.8323 0.2384 0.2151; 0.6677 0.1679 0.4739; 0.8337 0.4164 0.4615; 0.6645 0.0006 0.6953; 0.8323 0.2496 0.7239; 0.6649 0.1519 0.9634; 0.8318 0.4148 0.9774; 0.6580 0.4953 0.2199; 0.8426 0.7560 0.2168; 0.6633 0.6673 0.4637; 0.8363 0.9145 0.4718; 0.6564 0.4939 0.7199; 0.8285 0.7482 0.7223; 0.6648 0.6661 0.9758; 0.8198 0.9239 0.9669"}}, "run_times": ["one route's r²SCAN+rVV10 relaxations and elastic bands in our DFT code, with starts and steps from PET-MAD (96 atoms): 787 s on 8 vCPUs (AMD EPYC 9755).", "a search for paths with PET-MAD, and its r²SCAN+rVV10 saddles in our DFT code, 2 runs (96 atoms): 2,444 to 7,658 s each on 16 vCPUs (AMD EPYC 9755, Intel Xeon 6975P-C).", "r²SCAN+rVV10 single points in our DFT code, with a search for lower electronic states and Bader charges (96 atoms): 1,227 s on 8 vCPUs (AMD EPYC 9755).", "the phases, bands and saddle relaxed again in r²SCAN, in our DFT code, with steps from PET-MAD (96 atoms): 633 s on 8 vCPUs (AMD EPYC 9755).", "r²SCAN single points in our DFT code, with a search for lower electronic states (96 atoms): 624 s on 8 vCPUs (AMD EPYC 9755).", "the phases, bands and saddle relaxed again in PBEsol, in our DFT code, with steps from PET-MAD (96 atoms): 469 s on 8 vCPUs (AMD EPYC 9755).", "PBEsol single points in our DFT code, with a search for lower electronic states (96 atoms): 173 s on 8 vCPUs (AMD EPYC 9755).", "the phases, bands and saddle relaxed again in LDA, in our DFT code, with steps from PET-MAD (96 atoms): 446 s on 8 vCPUs (AMD EPYC 9755).", "LDA single points in our DFT code, with a search for lower electronic states (96 atoms): 129 s on 8 vCPUs (AMD EPYC 9755).", "HSE06 single points in our DFT code, with a search for lower electronic states (96 atoms): 45 s on one H100.", "r²SCAN+rVV10 single points in our DFT code, with a search for lower electronic states and Berry phases (96 atoms): 604 s on 8 vCPUs (AMD EPYC 9755).", "r²SCAN single points in our DFT code, with a search for lower electronic states and Berry phases (96 atoms): 771 s on 8 vCPUs (AMD EPYC 9755).", "PBEsol single points in our DFT code, with a search for lower electronic states and Berry phases (96 atoms): 176 s on 8 vCPUs (AMD EPYC 9755).", "LDA single points in our DFT code, with a search for lower electronic states and Berry phases (96 atoms): 217 s on 8 vCPUs (AMD EPYC 9755)."]}